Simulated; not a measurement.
{"formula": "WMo3Te4Se4", "space_group": "P3m1", "property": "band gap under pressure", "method": {"name": "r²SCAN+rVV10, from cells of slightly less and more volume with the shape and atoms relaxed, at 0 K", "program": "dft", "known_error": "In our tests of r²SCAN on nine mostly stiff crystals without moments, the gap's dE/d ln V was on average 1.0 eV from the measured one and its dE/dP 7 meV per GPa, though a soft crystal's error per GPa can be many times that."}, "notes": ["Its molecules, chains or layers are only weakly bound to one another, so the modulus, and any slope per GPa, is rough.", "The slopes leave out spin–orbit coupling, which can change them.", "The remaining notes are on the crystal's structure and ground state.", "Without spin–orbit coupling, a narrow gap in r²SCAN+rVV10 of a compound of Sb, Te, Hg or Tl can be too wide as well as too narrow."], "structure": {"cell": {"a": 3.415, "c": 27.369}, "sites": [["W", "1a", 0, 0, 0], ["Mo", "1a", 0, 0, 0.4856], ["Mo", "1b", "1/3", "2/3", 0.2362], ["Mo", "1b", "1/3", "2/3", 0.7497], ["Te", "1a", 0, 0, 0.6823], ["Te", "1a", 0, 0, 0.817], ["Te", "1b", "1/3", "2/3", 0.4182], ["Te", "1b", "1/3", "2/3", 0.5529], ["Se", "1a", 0, 0, 0.1769], ["Se", "1a", 0, 0, 0.2955], ["Se", "1b", "1/3", "2/3", 0.0594], ["Se", "1b", "1/3", "2/3", 0.9406]], "relaxed_in": "r²SCAN+rVV10", "starting_structure": "a calculated one from the Alexandria database"}, "values": {"gap_slope_with_pressure_meV_per_GPa": 40.0, "gap_slope_with_log_volume_eV": -1.46, "least_direct_gap_slope_with_log_volume_eV": -1.46, "hydrostatic_bulk_modulus_GPa": 36.4}, "ground_state": {"method": "r²SCAN+rVV10", "program": "dft", "energy_above_hull_meV_per_atom": 33, "band_gap_eV": 0.51, "band_gap_with_spin_orbit_eV": 0.43, "magnetic_order": "none"}, "notes_on_the_results": {"notes": ["With 2% less and more volume (steps of 0.02 in ln V), and the shape and atoms relaxed, the pressure changes by +0.82 and −0.64 GPa, which is a bulk modulus of 36.4 GPa. Each 1% of volume changes a by 0.14% and c by 0.73%.", "The r²SCAN+rVV10 gap changes by +29 meV when squeezed and by −29 meV when stretched, so dE/d ln V is −1.46 eV and dE/dP is 40.0 meV per GPa.", "The gap stays direct, so the least direct gap has nearly the same slope."]}, "run_times": {"this_property": ["r²SCAN+rVV10 relaxation in a fixed cell, 5 runs (12 atoms, 144 k-points): from 15 s (1 step) to 31 s (5 steps) on 16 vCPUs (AMD EPYC), summing to 1.9 min.", "r²SCAN+rVV10 single point with band energies, 3 runs (12 atoms, 144 k-points, bands at 27 k-points): 10 to 12 s each on 16 vCPUs (AMD EPYC), summing to 33 s.", "Together these used 39 vCPU-minutes."]}}